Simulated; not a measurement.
{"formula": "Ti4WCo5", "space_group": "P4/mmm", "property": "magnetocrystalline anisotropy and orbital moments", "method": {"name": "r²SCAN with spin–orbit coupling, in the projected form, by second variation, summed by tetrahedra", "program": "dft", "known_error": "On 20 ferromagnetic metals in our tests, given their measured structures and orders, it had the measured easy direction for 16 and the anisotropy constant within a factor of two for 10, but another order can reverse its sign. r²SCAN has no unique form for spins that can tilt. On 60 random magnets with small cells, in the DFT code but with smearing, older PAW data and coarser k-meshes, the spin–orbit part in its multicollinear form, which we trust less, differed from the projected form's by a median of 21%, and had the other sign for 6. In the projected form, second variation came within 10% of self-consistent runs for 56 of the 58 of those that had both."}, "notes": ["The anisotropy field is 2K/M, the magnetic hardness is √(K/μ₀M²), and the bound on the energy product is for a coercivity as large as that field.", "With so heavy an element, second variation can be a third off a self-consistent result.", "The anisotropy is for 0 K, and includes the dipolar energy. We haven't tested the orbital moments against measurements.", "An element's sites are numbered as they come in the structure.", "The remaining notes are on the crystal's structure and ground state.", "r²SCAN puts the magnetic metals Cr, Fe and Co too low in energy beside many of their compounds, so one that has been made can seem unstable, most of all where that element is among its competing phases.", "r²SCAN can give a metal moments that are too large, or that the real one lacks, and can choose the wrong order."], "structure": {"cell": {"a": 2.993, "c": 14.928}, "sites": [["Ti", "2g", 0, 0, 0.2008], ["Ti", "2g", 0, 0, 0.4001], ["W", "1a", 0, 0, 0], ["Co", "1d", 0.5, 0.5, 0.5], ["Co", "2h", 0.5, 0.5, 0.1002], ["Co", "2h", 0.5, 0.5, 0.299]], "relaxed_in": "r²SCAN", "starting_structure": "a calculated one from the Alexandria database"}, "values": {"anisotropy_constant_MJ_per_m3": 2.4, "anisotropy_energy_meV_per_magnetic_atom": 0.4, "easy_axis": "c", "direction_is_clear_of_the_k_point_error": true, "anisotropy_field_T": 11, "magnetic_hardness_parameter": 3.26, "bound_on_the_energy_product_kJ_per_m3": 57, "spin_magnetisation_T": 0.53, "orbital_moments_μB": {"spins along c": {"Ti1": -0.012, "Ti2": -0.011, "W": -0.087, "Co1": 0.042, "Co2": 0.09, "Co3": 0.042}, "spins along a": {"Ti1": -0.009, "Ti2": -0.011, "W": -0.062, "Co1": 0.043, "Co2": 0.081, "Co3": 0.043}}}, "ground_state": {"method": "r²SCAN", "program": "dft", "energy_above_hull_meV_per_atom": 37, "magnetic_order": "ferromagnetic"}, "notes_on_the_results": {"notes": ["Spin–orbit coupling is added to the collinear state by second variation. In r²SCAN the spin moments within atomic spheres are Ti1 −0.16, Ti2 −0.27, W 0.34, Co1 1.43, Co2 1.65, Co3 1.41 μB. The magnetic atoms are taken to be those of Co1, Co2 and Co3.", "The easy axis is c. Spins at right angles to it, along a, cost 0.40 meV per magnetic atom more, so K = 2.40 MJ/m³, to within about 0.07 from the k-points and how they are summed.", "In meV per magnetic atom, the energy along a less that along c is made of +0.40 from spin–orbit coupling in second variation with smearing, +0.00 from removing the smearing and +0.00 from the dipolar fields between the atoms (without a sample's shape). Half the change in each element's spin–orbit energy is Ti −0.01, W +0.49, Co −0.07. That splits what two elements cause together equally between them, and would add up to the first part if second order were exact.", "Orbital moments are means over a site's atoms, projected on orthogonalised (Löwdin) atomic orbitals, in second variation, and positive where parallel to the atom's spin.", "The dipolar part is summed over the spin density of the run without spin–orbit coupling. It leaves out each atom's field on itself, taking an atom to be all the points that lie nearest to it.", "In its projected form, r²SCAN sees the spin density only along the direction that is being tested, so a tilt of the spins away from that direction has no exchange field.", "The finest k-mesh has 4,056 points. The directions' energies are summed on it by tetrahedra, which have no smearing but converge more slowly with the k-mesh. The density, the spin and orbital moments and the elements' shares have a Gaussian smearing of 0.1 eV. The PAW data and the cutoff, of 561 eV, are the defaults of the DFT code."]}, "run_times": {"this_property": ["r²SCAN single point (10 atoms, 507 k-points, spin-polarised): 74 s on 4 vCPUs (Intel Xeon).", "NumPy and SciPy, dipolar sum over the spin density: 8 s on 4 vCPUs (Intel Xeon).", "r²SCAN single point with force-theorem magnetic anisotropy, continued from the converged state (10 atoms, 507 k-points, 4,056-point k-mesh for the non-self-consistent bands, spin-polarised): 15 min on 4 vCPUs (Intel Xeon).", "Together these used 66 vCPU-minutes."]}}